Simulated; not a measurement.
{"formula": "Mn2Co2IrPtAl2", "space_group": "P-4m2", "property": "magnetic moments under pressure", "method": {"name": "r²SCAN, from cells of slightly less and more volume with the shape and atoms relaxed, at 0 K", "program": "dft", "known_error": "In our tests of r²SCAN on three strongly magnetic metals, the net moment's fall with pressure was within 12% of the measured one in two of them, but three times too small in YFe₂, and in 29 crystals whose d ln m/d ln V was 1 or more, another meta-GGA found no magnetic order in half, and typically differed by a factor of two in the rest."}, "notes": ["The values leave out spin–orbit coupling.", "The remaining notes are on the crystal's structure and ground state.", "r²SCAN puts the magnetic metals Cr, Fe and Co too low in energy beside many of their compounds, so one that has been made can seem unstable, most of all where that element is among its competing phases.", "r²SCAN can give a metal moments that are too large, or that the real one lacks, and can choose the wrong order."], "values": {"log_moment_slope_with_log_volume": 0.6, "hydrostatic_bulk_modulus_GPa": 191}, "structure": {"cell": {"a": 4.188, "c": 5.912}, "sites": [["Mn", "2g", 0, 0.5, 0.246], ["Co", "1a", 0, 0, 0], ["Co", "1c", 0.5, 0.5, 0.5], ["Ir", "1b", 0.5, 0.5, 0], ["Pt", "1d", 0, 0, 0.5], ["Al", "2g", 0, 0.5, 0.753]], "relaxed_in": "r²SCAN", "starting_structure": "a calculated one from the Open Quantum Materials Database"}, "ground_state": {"method": "r²SCAN", "program": "dft", "energy_above_hull_meV_per_atom": 14, "magnetic_order": "ferromagnetic"}, "notes_on_the_results": {"notes": ["With 2% less and more volume (steps of 0.02 in ln V), and the shape and atoms relaxed, in the same magnetic order, the pressure changes by +4.02 and −3.62 GPa, which is a bulk modulus of 191 GPa. Each 1% of volume changes a by 0.33% and c by 0.33%.", "The integral of the spin density's size, which is 1.37 μB per atom, changes by −1.17% when squeezed and by +1.23% when stretched, so d ln m/d ln V is 0.60. The net moment changes by −0.074 and +0.083 μB per formula unit."]}, "run_times": {"this_property": ["r²SCAN relaxation in a fixed cell, 7 runs (8 atoms, 864 k-points, spin-polarised): from 14 s to 42 s (both of those: 2 steps) on 16 vCPUs, summing to 3.2 min."]}}